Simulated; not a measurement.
{"formula": "SnP", "space_group": "I4mm", "property": "vacancy", "of": {"defect": "Sn vacancy", "charge": 0}, "method": {"name": "r²SCAN supercell, relaxed in a fixed cell", "program": "dft", "known_error": "In 25 pure metals the vacancy's energy was 0.3 eV from the measured one on average and up to 1.1 eV off; no alloy or metallic compound was checked, and of magnetic compounds only two oxides, whose O vacancies were 0.3 and 0.9 eV too high."}, "notes": ["It is in a supercell of 54 atoms that repeats every 11.5 Å.", "Its cell was run without spin, so no moment was looked for.", "The values leave out spin–orbit coupling.", "The remaining notes are on the crystal's structure and ground state.", "The measured crystal that matches it was made under high pressure, and may be only metastable at normal pressure.", "A real form can lie above another if it is made at high pressure or temperature. DFT can also misrank two forms, as r²SCAN puts rutile above anatase, and hcp Co above bcc."], "caution": "Some of these results are doubtful; see the notes after them.", "structure": {"cell": {"a": 3.835, "c": 6.093}, "sites": [["Sn", "2a", 0, 0, 0], ["P", "2a", 0, 0, 0.4282]], "relaxed_in": "r²SCAN", "starting_structure": "a measured one from the Crystallography Open Database"}, "values": {"formation_energy_with_its_atom_put_in_its_element_eV": 1.16, "the_same_with_no_atom_moved_eV": 1.59, "element_as": "grey Sn (space group Fd-3m)", "change_of_net_moment_muB": null}, "ground_state": {"method": "r²SCAN", "program": "dft", "energy_above_hull_meV_per_atom": 41, "magnetic_order": "none"}, "notes_on_the_results": {"notes": ["The energy with no atom moved is rough, since it adds the gain by relaxing as found on the relaxation's coarser k-points.", "Relaxing moves the nearest atoms: 5 P by between 0.22 Å inwards and 0.08 Å outwards.", "The final run's finer k-points raised the vacancy's energy by 0.26 eV, which is included. A learned potential (PET-OMat) gave DFT its first guess. It also pushed the atoms around this vacancy to look for other minima, and the lowest that it reached in that way led DFT to a higher form. Also relaxed: the same site from a pushed guess, 0.39 eV higher (its largest move is P's 2.99 Å and its shortest new contact is P–P at 2.24 Å). That comparison is only on the relaxation's coarser k-points.", "The crystal lies above a mixture that has elemental Sn, so Sn's chemical potential in it may be above the element's, which would raise the energy by as much.", "The remaining notes are on the crystal's structure and ground state.", "The crystal lies 41 meV per atom above another structure of this formula, one from our own calculations in space group P-3."]}, "run_times": {"this_property": ["The learned potential PET-OMat, relaxations of a supercell with a vacancy (53 atoms, 1 defect position): 41 s on 16 vCPUs (AMD EPYC).", "r²SCAN relaxation in a fixed cell, 3 runs (16 k-points): from 38 s (53 atoms, 4 steps) to 97 s (53 atoms, 5 steps) on 16 vCPUs (Intel Xeon), summing to 3.0 min.", "r²SCAN single point, 2 runs (2 atoms): 8 s (432 k-points) and 18 s (15×15×15 k-mesh) on 4 vCPUs (Intel Xeon).", "r²SCAN single point, 2 runs (53 atoms): 21 s (16 k-points) and 59 s (5×5×5 k-mesh) on 16 vCPUs (Intel Xeon).", "Together these used 83 vCPU-minutes.", "Its runs, timed or not, include those on the perfect crystal, but not any shared ones behind its element's energy."]}}